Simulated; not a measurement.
{"formula": "MgZnO2", "space_group": "Pmc2_1", "property": "point defect", "of": {"defect": "Mg vacancy"}, "method": {"name": "HSE06 supercell at one k-point, with the atoms relaxed from where r²SCAN left them after a search in PBEsol, and corrected for its size, with r²SCAN's changes of energy in a larger supercell of 160 atoms", "program": "VASP 6.6.1, with our DFT code for the band gap and the permittivities, and pydefect 0.10.1 for the correction", "known_error": "This sort of defect wasn't checked systematically, but donors' levels deeper than 0.1 eV were 0.3 eV from measured ones on average, and anion vacancies' 0.5 eV; it binds localised holes less deeply than our study in r²SCAN, by up to 2 eV in the widest gaps; those tests had no larger supercell and no relaxation in the hybrid."}, "notes": ["Charges from +4 to −2 were calculated, in a supercell of 64 atoms whose images lie 10.0 Å apart. There, at one mean-value k-point, away from Γ, VASP relaxed 40 defect structures with PBEsol, and then, with r²SCAN, the best at each charge that the defect held. A relaxation stops, often at its first step in the second functional, once it is predicted to gain under 4 meV more in the first or 8 meV in the second, and that gain is counted. One that runs out of steps may have up to 50 meV left. The size correction (after Kumagai and Oba) uses a static permittivity of 6.5 to 7.7 by axis.", "The remaining notes are on the crystal's structure and ground state.", "The gap in r²SCAN is typically 20 to 30% too narrow, by our tests."], "caution": "Some of these results are doubtful; see the notes after them.", "values": {"stable_charges": null, "transition_levels": null}, "structure": {"cell": {"a": 3.265, "b": 5.614, "c": 5.153}, "sites": [["Mg", "2a", 0, 0.1706, 0], ["Zn", "2b", 0.5, 0.3329, 0.5002], ["O", "2a", 0, 0.1638, 0.6163], ["O", "2b", 0.5, 0.3324, 0.1146]], "relaxed_in": "r²SCAN", "starting_structure": "an ordered model of a disordered alloy, made by putting other elements into a structure from the Materials Project or the Crystallography Open Database and relaxing it with the learned potential PET-OMat"}, "ground_state": {"method": "r²SCAN", "program": "our DFT code", "energy_above_hull_meV_per_atom": 51, "magnetic_order": "none"}, "notes_on_the_results": {"notes": ["VASP then relaxed the perfect cell and eight of the defect's structures in HSE06, on the same lattice. The perfect cell's atoms moved by up to 0.01 Å, which gained 0.00 eV, and the defect's structures were given the same moves beforehand. The valence-band top is the perfect cell's highest level, moved by r²SCAN's step from its k-point to the true top, and the gap of 3.9 eV is HSE06's by our DFT code.", "With r²SCAN, VASP also relaxed the states that are stable or nearly so in a larger supercell, of 160 atoms whose images lie 13.1 Å apart, and corrected them likewise. That changed their energies by +0.18 eV at +2, +0.46 eV at +1, +0.07 eV at −1 and +0.01 eV at −2. HSE06 wasn't run in that cell, and its energies at those charges are given the same changes.", "Its levels in HSE06 aren't settled, since not every run finished soundly.", "Counting from the valence-band top, the study from r²SCAN's energies, in the same gap, has (+2/−1) unsettled at 0.79 eV; (−1/−2) at 2.27 eV. That study's energy at a charge of −1 isn't plain r²SCAN's, whose self-interaction tends to spread a carrier. The trapped hole's energy is taken from its orbital, as calculated in the same structure without that carrier. Not all of that study's levels are settled.", "These further numbers aren't settled. A state at a charge of 0 isn't counted, since a carrier is held only weakly or loosely, and a distortion that wasn't calculated might trap it. If it is counted, then by HSE06's own states, at +4, +3, +2, +1, 0, −1 and −2, (+3/+2) lies 0.15 eV above the valence-band top, (+2/+1) lies 0.95 eV above the valence-band top, (+1/−1) lies 0.98 eV above the valence-band top, (−1/−2) lies 1.78 eV above the valence-band top and the uncounted state at a charge of 0 misses being stable by 0.32 eV.", "Another form of this crystal is 1 meV per atom lower, so this one may be unstable to a distortion that this supercell can't hold."]}, "run_times": {"this_property": ["Our DFT code, r²SCAN single point (8 atoms, 90 k-points): 12 s on 4 vCPUs (Intel Xeon).", "Our DFT code, HSE06 single point with band energies (8 atoms, 108 k-points, bands at 4 k-points): 38 s on 16 vCPUs (AMD EPYC).", "Our DFT code, r²SCAN single point with band energies (8 atoms, 250 k-points, bands at 4 k-points): 14 s on 4 vCPUs (Intel Xeon).", "Our DFT code, r²SCAN DFPT Γ-point phonons, permittivity and Born charges with their ground state (8 atoms, 160 k-points, further k-points of its own for the field's response): 16 s on 16 vCPUs (AMD EPYC).", "pydefect, finite-size charge corrections, 55 runs: 2 to 4 s each on 4 vCPUs, summing to 2.1 min.", "Its runs, timed or not, include those on the perfect crystal, and the semilocal search for the defect's structures."]}}